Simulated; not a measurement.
{"formula": "La6Cu2Ag", "space_group": "Immm", "property": "relaxed structure and formation energy", "method": {"name": "r²SCAN", "program": "dft", "known_error": "On alloys and other crystals with few anions or none in our tests, it missed measured formation enthalpies by 0.05 eV per atom and volumes by 1.5% on average. Its competing phases and elements may have used any of our builds. Put on one zero, their energies agreed within 0.13 meV per atom in nine of ten, but about one magnetic run in fifty ended in another state."}, "notes": ["DFT took every step of the relaxation. No distortion of lower symmetry was looked for, except any that an order of spins or orbitals brings, so the crystal may be unstable against one.", "The hull is built from a list of measured and predicted phases of these elements, in the same method. Most of those were relaxed by a learned potential and then loosely by DFT, which in a few left the potential's cell as it was.", "In our tests the cohesive energies of 22 transition metals missed by 0.4 eV per atom on average, and a compound carries its elements' errors in proportion.", "The states at the Fermi level are averaged over about 0.1 eV.", "A label such as La1 counts that element's sites, in the structure's order.", "The formation energy is relative to double hcp La, fcc Cu and fcc Ag.", "Our list of phases has no other structure of this formula, so none was compared."], "caution": "Some of these results are doubtful; see the notes after them.", "values": {"formation_energy_eV_per_atom": -0.106, "energy_above_hull_meV_per_atom": 31, "cohesive_energy_eV_per_atom": 3.91, "band_gap_eV": 0.0, "states_at_fermi_level_per_eV_per_atom": 1.12, "unenhanced_sommerfeld_coefficient_mJ_per_K2_per_mol_of_atoms": 2.64, "density_g_per_cm3": 6.61, "volume_Å3_per_atom": 29.84, "magnetic_order": "none", "dimensions_of_bonding": 3, "is_polar": false, "nearest_neighbours_Å": {"Cu–Cu": 2.5, "La–Cu": 2.91, "La–Ag": 3.24}, "neighbours": {"La1": "2 Cu at 3.11 and 3.52 Å, 2 Ag at 3.24 and 3.25 Å and 9 La at 3.71 to 3.84 Å", "La2": "3 Cu (1 at 2.91 and 2 at 3.05 Å), 1 Ag at 3.57 Å and 10 La at 3.61 to 3.92 Å", "La3": "3 Cu (2 at 3.10 and 1 at 3.30 Å), 2 Ag at 3.27 and 4.04 Å and 9 La at 3.52 to 3.92 Å", "Cu1": "8 La (4 at 3.05, 2 at 3.11 and 2 at 3.30 Å), 1 Cu at 3.11 Å and 1 Ag at 3.57 Å", "Cu2": "1 Cu at 2.50 Å and 8 La (2 at 2.91, 4 at 3.10 and 2 at 3.52 Å)", "Ag1": "12 La (4 at 3.25, 4 at 3.57 and 4 at 4.04 Å) [icosahedron]", "Ag2": "8 La (4 at 3.24 and 4 at 3.27 Å) and 2 Cu at 3.57 Å"}, "lowest_mixture_of_other_formulas": [{"formula": "La2Cu", "space_group": "Pnma", "share_of_atoms": 0.667, "formation_energy_eV_per_atom": -0.115, "structure_is_by_analogy": true}, {"formula": "La2Ag", "space_group": "Pnma", "share_of_atoms": 0.333, "formation_energy_eV_per_atom": -0.181, "structure_is_by_analogy": true}], "energy_above_that_mixture_meV_per_atom": 31}, "structure": {"cell": {"a": 9.957, "b": 10.258, "c": 10.518}, "sites": [["La", "8l", 0, 0.3152, 0.2493], ["La", "8m", 0.1908, 0, 0.1715], ["La", "8n", 0.2767, 0.3284, 0], ["Cu", "4g", 0, 0.1517, 0], ["Cu", "4i", 0, 0, 0.3812], ["Ag", "2b", 0, 0.5, 0.5], ["Ag", "2d", 0.5, 0, 0.5]], "relaxed_in": "r²SCAN", "before_relaxation": {"source": "a calculated one from the Alexandria database", "space_group": "Immm", "cell": {"a": 10.002, "b": 10.185, "c": 10.561}, "sites": [["La", "8l", 0, 0.3125, 0.2487], ["La", "8m", 0.1949, 0, 0.1741], ["La", "8n", 0.2753, 0.325, 0], ["Cu", "4g", 0, 0.147, 0], ["Cu", "4i", 0, 0, 0.381], ["Ag", "2b", 0, 0.5, 0.5], ["Ag", "2d", 0.5, 0, 0.5]]}}, "notes_on_the_results": {"notes": ["Started from a learned potential's guess instead, DFT relaxes the crystal into another form, which isn't clearly lower.", "No lower state came from starting with parallel or opposed spins."]}, "run_times": {"relaxation_and_ground_state": ["The learned potential PET-MAD, first guess at the structure, which DFT may not use (18 atoms): 15 s on 4 vCPUs (AMD EPYC).", "r²SCAN single point, 4 runs (18 atoms): from 27 s (72 k-points, light settings) to 2.9 min (3×3×3 k-mesh, spin-polarised) on 4 vCPUs (Intel Xeon), summing to 5.8 min.", "r²SCAN single point, 25 runs: from 22 s (18 atoms, 192 k-points) to 3.2 min (18 atoms, 72 k-points, spin-polarised, light settings) on 16 vCPUs, summing to 29 min.", "r²SCAN relaxation, 3 runs (18 atoms): from 21 s (3×3×3 k-mesh, 6 steps) to 3.1 min (72 k-points, spin-polarised, 7 steps) on 16 vCPUs (Intel Xeon), summing to 3.9 min.", "r²SCAN single point with band energies (18 atoms, 96 k-points, bands at 107 k-points): 94 s on 16 vCPUs (Intel Xeon).", "Together these used 9.6 vCPU-hours."]}}